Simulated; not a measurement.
{"formula": "BaZnOSe", "space_group": "Cmcm", "property": "Seebeck coefficient against doping and temperature", "of": {"carriers": "electrons"}, "method": {"name": "Boltzmann equation at a constant relaxation time, on r²SCAN's bands with spin–orbit coupling", "program": "The DFT code and BoltzTraP2 26.3.1", "known_error": "In our only tests with gaps over 1 eV in r²SCAN, on three oxides and TiCoSb, whose gaps reach 2.2 eV, it fell short of all 14 measured coefficients, typically by a third."}, "notes": ["BoltzTraP2 interpolated the bands from 184 k-points that symmetry leaves distinct, and misses further points near the edges by about 1 meV.", "Each mass is that of one parabolic band with as many electrons and the same conductivity or Seebeck coefficient.", "The values without an axis are for grains of all orientations side by side.", "While one sign of carrier conducts, the coefficient depends on how the relaxation time changes with energy, and not on its length. The second set of values has scattering in proportion to the density of states, which in doped crystals missed measurements by more, nearly always falling short, and sometimes had the wrong sign.", "The highest power factor is sought among the dopings of 10¹⁷ to 10²¹ per cm³ that give the coefficient the carriers' own sign, and leave the Fermi level within 0.5 eV of the gap.", "Doping only moves the Fermi level in the static crystal's bands, which is crude at 10²¹ per cm³. Phonon drag and polarons are left out, and whether the crystal can be so doped or so heated isn't calculated.", "The remaining notes are on the crystal's structure and ground state.", "The gap of an oxide of Zn, Cd, In or tetravalent Sn in r²SCAN is often half the real one."], "caution": "Some of these results are doubtful; see the notes after them.", "values": {"net_doping_per_cm3": [1e+18, 1e+19, 1e+20, 1e+21], "seebeck_coefficient_microvolt_per_K": {"300 K": [-376, -203, -77, null], "600 K": [-498, -305, -138, null], "900 K": [-560, -364, -182, null]}, "seebeck_coefficient_with_scattering_by_density_of_states_microvolt_per_K": {"300 K": [-270, -107, -44, null], "600 K": [-400, -214, -83, null], "900 K": [-474, -282, -119, null]}, "seebeck_coefficient_by_axis_microvolt_per_K": {"a": {"300 K": [-382, -208, -79, null], "600 K": [-504, -311, -143, null], "900 K": [-570, -373, -192, null]}, "b": {"300 K": [-370, -197, -75, null], "600 K": [-490, -297, -129, null], "900 K": [-546, -349, -164, null]}, "c": {"300 K": [-370, -197, -74, null], "600 K": [-491, -298, -132, null], "900 K": [-553, -357, -175, null]}}, "conductivity_over_relaxation_time_1e18_per_ohm_m_s": {"300 K": [0.1, 0.97, 8.1, null], "600 K": [0.087, 0.86, 7.8, null], "900 K": [0.079, 0.79, 7.4, null]}, "conductivity_over_relaxation_time_by_axis_1e18_per_ohm_m_s": {"a": {"300 K": [0.16, 1.5, 14, null], "600 K": [0.14, 1.4, 13, null], "900 K": [0.13, 1.3, 13, null]}, "b": {"300 K": [0.089, 0.82, 6.5, null], "600 K": [0.072, 0.7, 6.1, null], "900 K": [0.062, 0.61, 5.5, null]}, "c": {"300 K": [0.058, 0.54, 4.3, null], "600 K": [0.047, 0.46, 4.0, null], "900 K": [0.041, 0.41, 3.7, null]}}, "fermi_level_above_the_conduction_band_bottom_eV": {"300 K": [-0.04, 0.03, 0.16, null], "600 K": [-0.15, -0.03, 0.14, null], "900 K": [-0.29, -0.11, 0.11, null]}, "conductivity_mass_in_electron_masses": {"300 K": [0.28, 0.29, 0.35, null], "600 K": [0.32, 0.33, 0.36, null], "900 K": [0.35, 0.36, 0.38, null]}, "seebeck_mass_in_electron_masses": {"300 K": [0.4, 0.46, 0.58, null], "600 K": [0.52, 0.53, 0.58, null], "900 K": [0.56, 0.56, 0.59, null]}, "highest_power_factor_over_relaxation_time_1e10_W_per_m_K2_s": {"300 K": 5.2, "600 K": 15, "900 K": 26}, "doping_at_that_power_factor_per_cm3": {"300 K": 5e+19, "600 K": 1e+20, "900 K": 2e+20}, "seebeck_coefficient_at_that_power_factor_microvolt_per_K": {"300 K": -113, "600 K": -130, "900 K": -143}, "gap_of_these_bands_eV": 2.38}, "structure": {"cell": {"a": 4.082, "b": 13.255, "c": 6.187}, "sites": [["Ba", "4c", 0, 0.3977, 0.25], ["Zn", "4c", 0, 0.0932, 0.25], ["O", "4a", 0, 0, 0], ["Se", "4c", 0, 0.6934, 0.25]], "relaxed_in": "r²SCAN", "starting_structure": "a calculated one from the Open Quantum Materials Database"}, "ground_state": {"method": "r²SCAN", "program": "dft", "energy_above_hull_meV_per_atom": 25, "magnetic_order": "none"}, "notes_on_the_results": {"notes": ["The bands have a gap of 2.38 eV, against a gap of 2.41 eV without spin–orbit coupling.", "Within 0.3 eV of their bottom, the conduction bands have minima at Γ (one valley) and at the zone-boundary point k = (0, 1, 0) (one valley, 0.05 eV higher). Here k is in the reciprocal axes of the conventional cell. Valleys with a barrier of under 15 meV between them count as one.", "A null Seebeck coefficient at one doping is where the Fermi level would lie over 0.5 eV beyond the gap, which wasn't calculated."]}, "run_times": {"this_property": ["r²SCAN+SOC single point with band energies, 3 runs (8 atoms, 72 k-points): from 6 s (bands at 50 k-points) to 15 s (bands at 69 k-points) on 16 vCPUs (AMD EPYC), summing to 30 s.", "r²SCAN+SOC single point with band energies (8 atoms, 72 k-points, bands at 4 k-points): 18 s on 4 vCPUs (Intel Xeon).", "BoltzTraP2, band interpolation and Boltzmann transport (8 atoms, 6 bands, 184 irreducible k-points): 9 s on 4 vCPUs (Intel Xeon).", "BoltzTraP2, band interpolation and search for valleys (8 atoms, 6 bands, 184 irreducible k-points): 7 s on 4 vCPUs (Intel Xeon).", "Together these used 10 vCPU-minutes."]}}